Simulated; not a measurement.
{"property": "adsorption energy beyond DFT", "adsorbate": "HCl", "adsorbate_name": "hydrogen chloride", "adsorbate_formula": "HCl", "surface": "a free monolayer of MoS₂", "series": ["Adsorption of the hydrides of Si, P, S and Cl on a free monolayer of MoS₂, changing the element", "Adsorption of the hydrogen halides on a free monolayer of MoS₂, changing the halogen", "Adsorption of chlorinating gases on a free monolayer of MoS₂, changing the gas", "Adsorption of HCl on layered materials, changing the material"], "definition": "The energy of the slab with one adsorbate, less those of the relaxed clean slab and the free adsorbate, so that a negative one means binding. It has no zero-point, thermal or spin–orbit term.", "slab": "The sheet has the bulk crystal's lattice, and one atom is held so that it can't drift. Its cell has 32 S and 16 Mo, and one adsorbate on one side, which is 0.72 per nm².", "structures": "A value beyond DFT is from single points on r²SCAN+rVV10's lattice and structures, and not at its own minimum. The structure with the adsorbate is the lowest found in which it stays whole, from poses that learned potentials proposed. No atom of it is within bonding distance of the surface. It donates 1 hydrogen bond.", "methods": {"RPA": "Exact exchange and the RPA's correlation on PBEsol's orbitals, with PAW, cutoffs of 570 eV for the orbitals and 200 eV for the response, and the DFT code's own corrections for that cutoff and for the mesh. It takes the whole slab, without spin, in a cell 18 Å high, with the k-point (0.5, 0.5), and the free adsorbate in a box. rSE adds renormalised single excitations.", "the functionals": "Plane-wave PAW DFT, with a dipole correction and Gaussian smearing of 0.01 eV, extrapolated to none. r²SCAN+rVV10 relaxed the slabs at a cutoff of 570 eV with a shifted 2×2 mesh. rev-vdW-DF2, RPBE-D3, HSE06-D3 and ωB97M-V are self-consistent single points on those structures, at 510 eV (570 for ωB97M-V). D3 is the dftd3 library's, with zero damping for RPBE and Becke–Johnson damping for HSE06. The free adsorbate is in a box, at Γ. The DFT code's cutoffs are the middle of a smooth edge, and its single points have its search for lower electronic states. The slab's runs have no spin, and that with the adsorbate was tested for a magnetic state."}, "known_errors": {"beyond DFT": "This sort of face and adsorbate is unchecked against measurements. In 76 adsorptions on covalent faces, mostly weak ones (with a median of 0.4 eV), correcting a cluster to CCSD(T) moved RPA+rSE by 0.03 eV (6%) on average, and the RPA alone lay 0.09 eV (17%) from the result. In tests of convergence alone, a finer mesh or a higher response cutoff moved the RPA by 0.01 eV (1%) on average.", "the functionals": "Against 9 measured energies of hydrocarbons, N₂ and CO on graphite or graphene, r²SCAN+rVV10 passed our check. It missed them by 0.01 eV on average (3% of their mean), and changes between like cases by 0.02 eV (7%). The other methods' errors in the energies were 6% in rev-vdW-DF2 and 6% in RPBE-D3. None of those adsorbates had Cl, so this case counts as unchecked. In 76 adsorptions of molecules on silicon and, less often, its oxide and nitride, mostly weak ones, the mean differences from our values corrected to CCSD(T) were 8% (0.05 eV) for r²SCAN+rVV10, 10% for rev-vdW-DF2, 12% for ωB97M-V, 15% for RPBE-D3 and 17% for HSE06-D3. In 70 random cases, two searches that were at least as thorough as this one differed by over 0.05 eV in five (by up to 1.2 eV, or about 50%), and in a sixth only one of them found a minimum with the molecule whole. So a lower structure is missed in a few per cent or more. In 25 cases, 1.3 to 2 times the area moved the energy by 0.02 eV on average (1%), and 0.19 at most. In 27 cases on nine crystalline faces, a slab half as thick again moved it by 0.01 eV on average (1%) and 0.08 at most, but on rutile TiO₂(110) the thickness moved it by up to 0.3 eV (12%)."}, "adsorption_energy_eV": {"RPA+rSE": -0.14, "RPA": -0.1, "r²SCAN+rVV10": -0.16, "rev-vdW-DF2": -0.16, "RPBE-D3": -0.19, "HSE06-D3": -0.23, "ωB97M-V": -0.16}, "agreement": "All the methods agree on the sign.", "parts_of_RPA+rSE_eV": {"without_correlation": 0.19, "RPA_correlation": -0.29, "single_excitations": -0.04}, "structure": {"about": "In Å, from the slab's nearest atom, with z along the outward normal.", "cell_ang": [[12.693, 0.0, 0.0], [-6.346, 10.992, 0.0], [0.0, 0.0, 20.0]], "adsorbate": ["Cl -0.01 -1.63 3.34", "H -0.01 -0.87 2.30"], "nearest_atoms_of_the_slab": ["S 0.00 0.00 0.00", "S -1.59 -2.75 0.01", "S 1.59 -2.75 0.01", "Mo 0.00 -1.84 -1.55", "S -3.17 0.00 0.01", "S 3.17 0.00 0.01", "Mo -1.59 0.92 -1.55", "Mo 1.59 0.92 -1.55", "S -1.59 2.75 0.01", "S 1.59 2.75 0.01"]}, "run_times": ["the RPA on PBEsol's orbitals, in the DFT code, 3 runs (2 to 50 atoms): 21 to 45 s each on one H200."]}